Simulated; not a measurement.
{"formula": "PbGd2O2", "space_group": "I4/mmm", "property": "relaxed structure and formation energy", "method": {"name": "r²SCAN", "program": "our DFT code", "known_error": "On oxides and halides in our tests, it missed measured formation enthalpies by 0.07 eV per atom and volumes by 1% on average. Its competing phases and elements may have used any of our builds. Put on one zero, their energies agreed within 0.13 meV per atom in nine of ten, but about one magnetic run in fifty ended in another state."}, "notes": ["A learned potential took the relaxation's first steps, and DFT finished it. No distortion of lower symmetry was looked for, except any that an order of spins or orbitals brings, so the crystal may be unstable against one.", "The values with spin–orbit coupling rest on a further run, with no atom moved and the spins started along c. All the others leave it out. In our tests on six compounds, our DFT code and VASP differed by 0.01 eV per atom on average in the coupling's effect on the formation energy.", "The hull is built from a list of measured and predicted phases of these elements, in the same method. Most of those were relaxed by a learned potential and then loosely by DFT, which in a few left the potential's cell as it was.", "Without spin–orbit coupling, which lowers free atoms of Tl, Pb, Bi and Po, the cohesive energy is too high.", "The states at the Fermi level are averaged over about 0.1 eV.", "The formation energy is relative to fcc Pb, ferromagnetic hcp Gd and O₂ molecules.", "Our list of phases has no other structure of this formula, so none was compared.", "Without a U, r²SCAN can turn an insulating oxide or halide with moments into a metal.", "r²SCAN can choose the wrong magnetic order in a metal."], "values": {"formation_energy_eV_per_atom": -2.716, "energy_above_hull_meV_per_atom": 0, "cohesive_energy_eV_per_atom": 6.02, "band_gap_eV": 0.0, "states_at_fermi_level_per_eV_per_atom": 0.29, "unenhanced_sommerfeld_coefficient_mJ_per_K2_per_mol_of_atoms": 0.69, "density_g_per_cm3": 8.63, "volume_Å3_per_atom": 21.31, "magnetic_order": "antiferromagnetic", "kind_of_order_is_decided_in_this_method": true, "net_moment_μB_per_formula_unit": 0.0, "formation_energy_with_spin_orbit_eV_per_atom": -2.736, "band_gap_with_spin_orbit_eV": 0.0, "states_at_fermi_level_with_spin_orbit_per_eV_per_atom": 0.31, "dimensions_of_bonding": 3, "is_polar": false, "nearest_neighbours_Å": {"Gd–O": 2.25, "Pb–Gd": 3.65}, "neighbours": {"Pb": "8 Gd at 3.65 Å", "Gd": "4 O at 2.25 Å, 4 Gd at 3.58 Å and 4 Pb at 3.65 Å", "O": "4 Gd at 2.25 Å"}, "shortest_distances_of_other_pairs_Å": {"Pb–Pb": 3.86}, "lowest_mixture_of_other_formulas": [{"formula": "Pb3Gd8O8", "space_group": "C2/m", "share_of_atoms": 0.76, "formation_energy_eV_per_atom": -2.83, "structure_is_by_analogy": true}, {"formula": "PbGdO", "space_group": "P4/nmm", "share_of_atoms": 0.24, "formation_energy_eV_per_atom": -2.274, "structure_is_by_analogy": true}], "energy_above_that_mixture_meV_per_atom": -19}, "structure": {"cell": {"a": 3.858, "c": 14.313}, "sites": [["Pb", "2a", 0, 0, 0], ["Gd", "4e", 0, 0, 0.3308], ["O", "4d", 0, 0.5, 0.25]], "relaxed_in": "r²SCAN", "before_relaxation": {"source": "a calculated one, made by putting other elements into a structure from the Materials Project or the Crystallography Open Database and relaxing it with the learned potential PET-OMat", "space_group": "I4/mmm", "cell": {"a": 3.903, "c": 14.308}, "sites": [["Pb", "2a", 0, 0, 0], ["Gd", "4e", 0, 0, 0.3303], ["O", "4d", 0, 0.5, 0.25]]}}, "notes_on_the_results": {"notes": ["Through its 4 O, Gd shares edges with 4 Gd, and corners with 4 Gd (Gd–O–Gd 118°). That count leaves out Pb.", "The relaxed crystal is itself among the listed phases, one built by analogy with a form of PbY₂O₂."]}, "run_times": {"relaxation_and_ground_state": ["Our DFT code, r²SCAN single point, 11 runs (spin-polarised): from 4 s (5 atoms, 100 k-points) to 24 s (5 atoms, 800 k-points) on 4 vCPUs (Intel Xeon), summing to 1.8 min.", "Our DFT code, r²SCAN single point, 2 runs (10 atoms, 288 k-points, spin-polarised, light settings): 7 to 8 s each on 16 vCPUs (AMD EPYC).", "Our DFT code, r²SCAN relaxation (5 atoms, 400 k-points, spin-polarised, 5 steps): 28 s on 4 vCPUs (Intel Xeon Platinum 8488C).", "Our DFT code, r²SCAN single point with band energies (5 atoms, 800 k-points, bands at 184 k-points, spin-polarised): 81 s on 4 vCPUs (Intel Xeon Platinum 8375C).", "Our DFT code, r²SCAN single point with density of states (5 atoms, 243 k-points, 1,944-point k-mesh for the density of states, spin-polarised): 39 s on 4 vCPUs (AMD EPYC).", "Our DFT code, r²SCAN+SOC single point with density of states (5 atoms, 243 k-points, 1,944-point k-mesh for the density of states): 2.9 min on 4 vCPUs (Intel Xeon 6975P-C).", "Together these used 33 vCPU-minutes."]}}